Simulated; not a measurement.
{"formula": "EuAu5", "space_group": "P6/mmm", "property": "optical response and colour of a metal", "method": {"name": "r²SCAN", "program": "dft", "known_error": "In our tests on 21 metals, its reflectance near 633 nm missed the measured one by 4 percentage points in the median, but by 19 to 28 in copper, TiN and AuAl₂, and in an earlier test by 38 in VN."}, "notes": ["The spectrum is that of independent particles, without local fields or spin–orbit coupling. The free electrons' damping isn't calculated, but taken as 0.1 eV. The transitions between bands are smeared by 0.1 eV, and their lifetimes, which would smooth peaks and dips, are left out.", "A reflectance is a flat surface's at normal incidence, and the colour is that of its mirror reflection in daylight. They and ε are means over polarisations. The film is free-standing and has that mean ε, and the sunlight is AM1.5G. The sphere is far smaller than the wavelength, and a value for a range is a mean over photon energy.", "r²SCAN puts the filled d bands of Au too high, so any transitions from them begin too low, in a true metal by some tenths of an eV. These are the figures of the magnetic order that is given, and can change much with that order. The plasma energy and colour can be far off if the moments are false. r²SCAN misplaces the f levels of Eu, so the transitions from or to them are unreliable.", "The lowest plasmon is taken as the first energy at which ε₁ rises through zero with an ε₂ under 2, or under 5 if that zero is sharp.", "The remaining notes are on the crystal's structure and ground state.", "r²SCAN puts Eu's filled 4f levels too high, which narrows the gap of a compound of divalent Eu or closes it, and its volume can be 5% too small.", "r²SCAN can choose the wrong magnetic order in a metal."], "caution": "The crystal's structure or ground state is in some doubt; see the notes after the results.", "structure": {"cell": {"a": 5.6, "c": 4.642}, "sites": [["Eu", "1a", 0, 0, 0], ["Au", "2c", "1/3", "2/3", 0], ["Au", "3g", 0.5, 0, 0.5]], "relaxed_in": "r²SCAN", "starting_structure": "a measured one from the Crystallography Open Database"}, "values": {"unscreened_plasma_energy_of_free_electrons_eV": 5.8, "least_unscreened_plasma_energy_over_polarisations_eV": 4.59, "polarisation_of_plasmon_and_onset": "along c", "lowest_plasmon_eV": null, "interband_onset_eV": null, "reflectance_percent": {"450 nm": 46, "550 nm": 59, "633 nm": 61, "650 nm": 61}, "permittivity_at_633_nm": {"ε1": -4.4, "ε2": 9.7}, "interband_ε2": {"0.5 eV": 78, "0.75 eV": 39, "1 eV": 19, "1.25 eV": 12, "1.5 eV": 9.4, "2 eV": 10, "3 eV": 7.4, "5 eV": 5.2}, "plasmonic_quality_−ε1/ε2_at_633_nm": 0.45, "colour_CIELAB": {"L*": 80, "a*": 3, "b*": 11, "C*": 12}, "sunlight_absorbed_by_an_opaque_piece_percent": 33, "daylight_through_a_10_nm_film_percent": 40, "width_of_hyperbolic_range_eV": 0.0, "absorption_of_a_small_sphere_in_water_um2_per_um3": {"400 to 700 nm": 27, "700 to 1350 nm": 5.7}, "mean_interband_ε2_from_800_to_2500_nm": 27}, "ground_state": {"method": "r²SCAN", "program": "dft", "energy_above_hull_meV_per_atom": 4, "magnetic_order": "ferromagnetic"}, "notes_on_the_results": {"notes": ["The free electrons' plasma energy is 5.80 eV (4.6 across c and 7.7 along c). The plasmon is given for light polarised along c, where the crystal conducts best. That polarisation's ε₁ first rises through zero at 6.52 eV, but with an ε₂ of 3.1 that is too damped to count as a plasmon. With such a loss a zero counts only if its width is under a fifth of its energy, and this one's width is 4.89 eV. That polarisation has no plasmon up to 23 eV.", "For light polarised along c, the ε₂ of the transitions between bands is already over 1 at 0.3 eV, the lowest energy that is looked at, so no onset is given.", "At 633 nm, by axis, ε is −0.05 + 13i across c and −13 + 3.2i along c. Depending on the polarisation, it reflects 47% across c and 88% along c, a contrast of 42 points by the unrounded values.", "The absorption of a small sphere of it in water has no strong, clear peak between 0.5 and 5 eV, but rises to 76 μm² per μm³ by 5 eV. The sphere's plasmon needs ε₁ near −3.5 and a small ε₂.", "From 3.89 eV to 4.92 eV, ε₁ is negative for one polarisation and positive for another, and that is the widest of several such stretches. But to count as hyperbolic it has to be larger in size than ε₂ in both, and no such range is 0.05 eV wide. Within that stretch it comes nearest at 4.22 eV, where ε is 0.77 + 6.5i across c and −0.70 + 5.8i along c.", "The remaining notes are on the crystal's structure and ground state.", "Spin–orbit coupling takes the ground state's density of states at the Fermi level from 0.41 to 0.57 per eV per atom. So large a change may come from a sharp peak, and is then unreliable."]}, "run_times": {"this_property": ["r²SCAN single point with independent-particle optics (6 atoms, 972 k-points, 49 empty bands, spin-polarised): 63 min on 4 vCPUs (AMD EPYC)."]}}